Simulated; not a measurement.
{"formula": "LaB6", "space_group": "Pm-3m", "property": "the elastic constants, and the bulk, shear and Young's moduli", "method": {"name": "small strains, starting from the crystal as relaxed in revPBE+D3", "program": "our DFT code", "run_in": "revPBE+D3", "as_run": ["Our DFT code strained the relaxed crystal, in revPBE+D3."], "in_general": "The cell is strained slightly along each independent direction, its atoms are relaxed, and the elastic constants are read from the stresses, in the ground state's own method and magnetic order. The moduli are Hill's means for a dense polycrystal at 0 K. They say how a perfect crystal gives at first, and nothing of when it yields or breaks. Our DFT code, VASP or ABINIT gives the forces and stresses, and our own scripts fit the constants to them. Outside our DFT code they also relax the atoms, and they correct VASP's stress for its cutoff."}, "notes": ["Our DFT code strained the relaxed crystal, in revPBE+D3."], "structure": {"cell": {"a": 4.115}, "sites": [["La", "1a", 0, 0, 0], ["B", "6f", 0.1991, 0.5, 0.5]], "relaxed_in": "revPBE+D3", "starting_structure": "a measured one from the Crystallography Open Database"}, "values": {"bulk_modulus_in_GPa": 181, "shear_modulus_in_GPa": 139, "Young's_modulus_in_GPa": 332}, "notes_on_the_results": {"notes": ["Elastic constants in GPa (atoms relaxed under strains of about 2%): C₁₁ = 496, C₁₂ = 23.8, C₄₄ = 95.8.", "A polycrystal, by Hill's mean: bulk modulus 181 GPa, shear modulus 139 GPa, Young's modulus 332 GPa, Poisson's ratio 0.19."]}, "run_times": {"this_calculation": ["Our DFT code, revPBE+D3 relaxation in a fixed cell for the elastic constants, 2 runs (7 atoms, 17×17×17 k-mesh, 5 steps): 12 s each on 16 vCPUs (AMD EPYC)."]}}